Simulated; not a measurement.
{"material": "amorphous AlN on 4H-SiC", "family": "amorphous insulators on GaN and silicon carbide", "design": {"channel": "4H-SiC", "host": "Al", "guest": null, "share": 0.2, "nitrogen": 1}, "what": "one cell of amorphous AlN", "formula": "Al71N71", "method": "Quenched from the melt with the learned potential PET-MAD, which also gave the vibrations, and relaxed with its cell in r²SCAN (our DFT code). The gap with vibrations is from one snapshot, so its difference from the gap at rest is noisy. A gap is at Γ. It passes over one filled level for every 20 anions, and up to as many empty ones that are spread over fewer than ten atoms. Our DFT code is version 0.2.0, and VASP is version 6.6.1, in our patched build r10. PET-MAD gives forces in two ways, as the gradient of its energy and by a quicker direct prediction, which needn't agree with it. This cell was quenched with the gradient, and the glasses in the method's own check against measurements with the direct forces. The optical permittivity is from r²SCAN in VASP.", "check_against_measurements": {"summary": "Barriers for holes were compared with 18 photoemission values from three groups, mostly of simple oxides on GaN. A change of insulator within one group's values was 0.63 eV off, against 1.03 eV for predicting no change, but among the metal oxides alone it was hardly better than predicting no change. Barriers for electrons failed the same check (1.6 eV off, no better than no change), and oxynitrides, the interface's own dipole and the other properties are unchecked.", "properties": {"barrier for holes": {"bar": "missed, with an error in a change of 0.63 eV, where 0.5 was allowed and predicting no change gives 1.03", "least_change_taken_as_resolved": "0.65 eV"}}, "failed": {"barrier for electrons": "an error in a change of 1.63 eV, against a bar of 0.50 and 1.60 for predicting no change"}}, "known_limit": "Against 12 measured cases on GaN and SiC, ten of this method's conduction edges were within about 0.8 eV, as often high as low. MgO's was about 3 eV too low, and that of an oxide of Al and Ti 1.5 eV too high. So a change in the barrier for electrons between insulators was no better than predicting none.", "caveats": ["By our own rule, a cell is partly crystallised if its cations' strongest Bragg peak is over half a perfect crystal's. Glassy ones have 0.15 to 0.4 of it, and some lie between.", "The hybrid's gaps of these glasses can miss those of real films by about 2 eV either way. Silica's is 9.9 eV against a measured 8.9 (Afanas'ev and Stesmans, 2000), and MgO's barriers on GaN are 2.3 eV for holes and 0.1 for electrons, against a measured 1.2 and 2.8 (Supardan and colleagues, 2019)."], "quench_ps": 13.8, "partly_crystallised": false, "density_g_cm3": 2.997, "optical_permittivity_zz": 4.417, "gap_ev": {"r2scan": 2.686, "hse06": 3.416, "dielectric_dependent_pbe0": 3.962, "dielectric_dependent_pbe0_with_vibrations": 3.652}, "cations": {"Al": {"anions_around": 3.972, "median_bond_angstrom": 1.899}}, "largest_force_left_ev_angstrom": 0.039, "structure_from_learned_potential": {"lattice_angstrom": [[11.749, 0.0, 0.0], [0.0, 11.749, 0.0], [0.0, 0.0, 11.749]], "sites_fractional": [["N", 0.5638, 0.1173, 0.282], ["N", 0.8807, 0.6867, 0.0896], ["N", 0.2426, 0.7018, 0.488], ["Al", 0.9272, 0.823, 0.9991], ["N", 0.8897, 0.9841, 0.0332], ["N", 0.688, 0.3442, 0.893], ["Al", 0.3853, 0.8465, 0.7899], ["Al", 0.3782, 0.2191, 0.7595], ["N", 0.484, 0.7293, 0.8689], ["N", 0.692, 0.8381, 0.9947], ["N", 0.6278, 0.8598, 0.4087], ["N", 0.5387, 0.4879, 0.7406], ["Al", 0.6331, 0.141, 0.5762], ["Al", 0.1806, 0.3403, 0.663], ["Al", 0.1544, 0.6887, 0.1019], ["N", 0.891, 0.181, 0.2421], ["Al", 0.0191, 0.5065, 0.6828], ["Al", 0.4326, 0.5254, 0.3339], ["Al", 0.0034, 0.9385, 0.7522], ["N", 0.5038, 0.4704, 0.463], ["Al", 0.3772, 0.7115, 0.5832], ["Al", 0.2295, 0.5496, 0.5246], ["Al", 0.1894, 0.8326, 0.5613], ["Al", 0.5965, 0.4424, 0.0776], ["Al", 0.7962, 0.5579, 0.6678], ["Al", 0.5884, 0.614, 0.8396], ["Al", 0.6348, 0.3724, 0.4533], ["N", 0.2768, 0.5073, 0.3651], ["Al", 0.6226, 0.8622, 0.5675], ["N", 0.0995, 0.3371, 0.3037], ["Al", 0.6745, 0.2208, 0.215], ["Al", 0.0566, 0.3451, 0.4634], ["N", 0.1129, 0.4554, 0.5649], ["N", 0.9232, 0.0586, 0.6824], ["N", 0.4763, 0.3482, 0.0196], ["N", 0.2592, 0.7758, 0.8548], ["Al", 0.8675, 0.7387, 0.5264], ["N", 0.3419, 0.2759, 0.4009], ["Al", 0.1538, 0.5002, 0.8968], ["Al", 0.9598, 0.3472, 0.8441], ["N", 0.3084, 0.5961, 0.6684], ["Al", 0.1973, 0.6923, 0.7421], ["N", 0.7212, 0.3443, 0.1251], ["Al", 0.094, 0.9337, 0.1444], ["Al", 0.5399, 0.8538, 0.9514], ["N", 0.3859, 0.1319, 0.0985], ["N", 0.9367, 0.4827, 0.207], ["N", 0.1033, 0.5449, 0.0476], ["N", 0.1601, 0.11, 0.333], ["N", 0.8794, 0.4314, 0.7296], ["N", 0.6445, 0.7202, 0.2039], ["N", 0.6554, 0.5644, 0.9846], ["Al", 0.2398, 0.1684, 0.4578], ["N", 0.727, 0.228, 0.6777], ["Al", 0.253, 0.9749, 0.3564], ["Al", 0.4589, 0.165, 0.3943], ["N", 0.2762, 0.9612, 0.0004], ["N", 0.2458, 0.9262, 0.2121], ["Al", 0.418, 0.3453, 0.5244], ["Al", 0.9843, 0.7169, 0.7449], ["Al", 0.997, 0.0894, 0.9721], ["N", 0.9241, 0.6351, 0.6209], ["Al", 0.5723, 0.5461, 0.5895], ["Al", 0.6177, 0.3254, 0.7555], ["Al", 0.5186, 0.067, 0.1388], ["Al", 0.8376, 0.1875, 0.4045], ["Al", 0.1703, 0.8846, 0.9229], ["N", 0.723, 0.0013, 0.8188], ["N", 0.9891, 0.9313, 0.2565], ["N", 0.7422, 0.9437, 0.2348], ["Al", 0.3388, 0.2664, 0.0375], ["Al", 0.2485, 0.0641, 0.1236], ["Al", 0.5764, 0.2447, 0.9541], ["N", 0.1046, 0.6875, 0.2581], ["N", 0.9397, 0.0652, 0.4624], ["N", 0.3081, 0.0924, 0.6961], ["Al", 0.2513, 0.6641, 0.3371], ["Al", 0.9437, 0.5414, 0.0532], ["N", 0.5542, 0.0009, 0.6249], ["Al", 0.5737, 0.0431, 0.7785], ["Al", 0.8369, 0.9988, 0.5567], ["N", 0.2955, 0.1965, 0.8981], ["N", 0.4948, 0.9044, 0.1084], ["N", 0.3182, 0.5184, 0.9111], ["N", 0.2604, 0.3748, 0.1364], ["N", 0.7301, 0.3075, 0.3472], ["N", 0.4845, 0.5164, 0.1766], ["N", 0.0897, 0.013, 0.859], ["Al", 0.6401, 0.8677, 0.1435], ["Al", 0.1027, 0.4387, 0.1745], ["N", 0.7813, 0.8501, 0.6054], ["Al", 0.8159, 0.1291, 0.7763], ["N", 0.915, 0.8248, 0.8357], ["N", 0.5276, 0.1983, 0.8055], ["Al", 0.5282, 0.7447, 0.4042], ["Al", 0.7411, 0.0005, 0.9764], ["N", 0.8917, 0.4327, 0.9608], ["N", 0.6439, 0.1212, 0.0482], ["Al", 0.3487, 0.6736, 0.9342], ["Al", 0.7705, 0.8267, 0.7779], ["Al", 0.8017, 0.3004, 0.9922], ["Al", 0.8144, 0.3448, 0.6122], ["Al", 0.379, 0.4838, 0.7584], ["N", 0.5371, 0.7067, 0.5585], ["N", 0.0956, 0.1044, 0.1018], ["Al", 0.746, 0.8001, 0.3109], ["Al", 0.3415, 0.8639, 0.1079], ["N", 0.1354, 0.2256, 0.56], ["Al", 0.3736, 0.468, 0.0653], ["Al", 0.046, 0.0138, 0.3776], ["Al", 0.8747, 0.0192, 0.1903], ["Al", 0.059, 0.1911, 0.2368], ["Al", 0.2047, 0.1042, 0.8085], ["N", 0.4153, 0.691, 0.3193], ["N", 0.8837, 0.734, 0.3682], ["N", 0.3296, 0.7042, 0.0903], ["Al", 0.7622, 0.4874, 0.8879], ["N", 0.4705, 0.9622, 0.8624], ["Al", 0.8338, 0.3631, 0.2376], ["N", 0.0834, 0.8183, 0.0365], ["Al", 0.3904, 0.0023, 0.599], ["N", 0.1332, 0.8972, 0.4343], ["Al", 0.3783, 0.0612, 0.9451], ["N", 0.9006, 0.2025, 0.9013], ["N", 0.541, 0.2462, 0.5105], ["N", 0.341, 0.8547, 0.6356], ["N", 0.3417, 0.3503, 0.6709], ["N", 0.7273, 0.6529, 0.774], ["Al", 0.2588, 0.3619, 0.3007], ["N", 0.7127, 0.4649, 0.5659], ["N", 0.3582, 0.0472, 0.449], ["Al", 0.9945, 0.1573, 0.5748], ["N", 0.9161, 0.2869, 0.5104], ["Al", 0.7231, 0.6845, 0.063], ["Al", 0.9421, 0.6364, 0.2458], ["N", 0.0894, 0.818, 0.6797], ["N", 0.1076, 0.3732, 0.8013], ["Al", 0.4797, 0.6741, 0.1775], ["Al", 0.0396, 0.8075, 0.339], ["N", 0.728, 0.0798, 0.4706], ["N", 0.0803, 0.6037, 0.7957], ["Al", 0.657, 0.0073, 0.3539]]}, "structure_after_r2scan": {"lattice_angstrom": [[11.818, 0.123, 0.02], [0.123, 11.561, -0.121], [0.02, -0.121, 11.805]], "sites_fractional": [["N", 0.5621, 0.1185, 0.2822], ["N", 0.8831, 0.687, 0.0875], ["N", 0.2448, 0.7034, 0.4877], ["Al", 0.9294, 0.8225, 0.9976], ["N", 0.8874, 0.9846, 0.0344], ["N", 0.6862, 0.3362, 0.8968], ["Al", 0.3849, 0.8446, 0.7911], ["Al", 0.3762, 0.22, 0.7623], ["N", 0.4809, 0.7269, 0.8736], ["N", 0.6913, 0.8383, 0.9958], ["N", 0.6276, 0.8595, 0.4074], ["N", 0.5414, 0.4867, 0.7405], ["Al", 0.6329, 0.1414, 0.5767], ["Al", 0.1823, 0.339, 0.6588], ["Al", 0.1546, 0.6855, 0.1006], ["N", 0.8969, 0.1847, 0.2453], ["Al", 0.0164, 0.5028, 0.6856], ["Al", 0.4348, 0.5271, 0.3329], ["Al", 0.005, 0.94, 0.7525], ["N", 0.5033, 0.4729, 0.4637], ["Al", 0.3767, 0.712, 0.5825], ["Al", 0.2305, 0.5505, 0.5237], ["Al", 0.1898, 0.8359, 0.5618], ["Al", 0.599, 0.4414, 0.0727], ["Al", 0.7914, 0.5666, 0.6704], ["Al", 0.592, 0.6171, 0.8384], ["Al", 0.6344, 0.3735, 0.4561], ["N", 0.2809, 0.5089, 0.3657], ["Al", 0.6256, 0.8623, 0.5663], ["N", 0.1021, 0.3405, 0.3046], ["Al", 0.6651, 0.2277, 0.2216], ["Al", 0.0561, 0.3468, 0.4637], ["N", 0.1139, 0.458, 0.5651], ["N", 0.9243, 0.0598, 0.6813], ["N", 0.4764, 0.348, 0.0204], ["N", 0.2589, 0.7752, 0.8522], ["Al", 0.8705, 0.7361, 0.5248], ["N", 0.3417, 0.2763, 0.4024], ["Al", 0.1535, 0.498, 0.8945], ["Al", 0.9589, 0.3418, 0.8465], ["N", 0.3097, 0.5962, 0.666], ["Al", 0.1961, 0.6918, 0.7403], ["N", 0.721, 0.3412, 0.1273], ["Al", 0.0955, 0.9326, 0.1466], ["Al", 0.5396, 0.8526, 0.9532], ["N", 0.3833, 0.1321, 0.101], ["N", 0.9376, 0.48, 0.2058], ["N", 0.1018, 0.5404, 0.0451], ["N", 0.1607, 0.1093, 0.3324], ["N", 0.8696, 0.4362, 0.7397], ["N", 0.6489, 0.7177, 0.2006], ["N", 0.6619, 0.5628, 0.9774], ["Al", 0.24, 0.1691, 0.4551], ["N", 0.7257, 0.23, 0.6777], ["Al", 0.2525, 0.9719, 0.3561], ["Al", 0.458, 0.1629, 0.3971], ["N", 0.2788, 0.958, 0.0013], ["N", 0.246, 0.9234, 0.2116], ["Al", 0.4181, 0.348, 0.5248], ["Al", 0.9856, 0.7176, 0.7426], ["Al", 0.996, 0.0867, 0.9744], ["N", 0.9226, 0.6323, 0.6222], ["Al", 0.5725, 0.5499, 0.5903], ["Al", 0.6145, 0.3243, 0.759], ["Al", 0.5163, 0.0664, 0.1388], ["Al", 0.8383, 0.1899, 0.4064], ["Al", 0.1709, 0.8849, 0.9244], ["N", 0.7225, 0.0, 0.8166], ["N", 0.9901, 0.9314, 0.2567], ["N", 0.7439, 0.9431, 0.2359], ["Al", 0.3398, 0.2691, 0.04], ["Al", 0.2483, 0.0631, 0.1251], ["Al", 0.5738, 0.2394, 0.9535], ["N", 0.1063, 0.6837, 0.2567], ["N", 0.9397, 0.0687, 0.462], ["N", 0.3043, 0.0945, 0.6984], ["Al", 0.2524, 0.6659, 0.337], ["Al", 0.9437, 0.5371, 0.0533], ["N", 0.554, 0.002, 0.6242], ["Al", 0.5724, 0.0415, 0.778], ["Al", 0.8394, 0.0001, 0.5541], ["N", 0.2955, 0.1986, 0.9016], ["N", 0.4942, 0.8989, 0.1107], ["N", 0.3163, 0.515, 0.9084], ["N", 0.2623, 0.3797, 0.1395], ["N", 0.7299, 0.3093, 0.3486], ["N", 0.4892, 0.517, 0.1758], ["N", 0.0913, 0.014, 0.8601], ["Al", 0.642, 0.8673, 0.1438], ["Al", 0.1045, 0.4414, 0.176], ["N", 0.7851, 0.8527, 0.5997], ["Al", 0.8144, 0.1286, 0.7756], ["N", 0.9151, 0.8271, 0.8345], ["N", 0.5254, 0.1983, 0.804], ["Al", 0.5254, 0.7484, 0.4061], ["Al", 0.7394, 0.9977, 0.975], ["N", 0.8916, 0.4238, 0.9658], ["N", 0.6367, 0.1154, 0.0446], ["Al", 0.3461, 0.6718, 0.9328], ["Al", 0.7716, 0.8324, 0.7709], ["Al", 0.8001, 0.2931, 0.995], ["Al", 0.8105, 0.3487, 0.6155], ["Al", 0.3805, 0.485, 0.7573], ["N", 0.536, 0.7102, 0.5572], ["N", 0.0953, 0.1031, 0.1029], ["Al", 0.7463, 0.7975, 0.3102], ["Al", 0.3419, 0.859, 0.1078], ["N", 0.134, 0.2249, 0.5563], ["Al", 0.3742, 0.4732, 0.0673], ["Al", 0.0469, 0.0162, 0.3776], ["Al", 0.8747, 0.0192, 0.1918], ["Al", 0.0613, 0.1928, 0.238], ["Al", 0.2022, 0.1093, 0.8115], ["N", 0.4162, 0.696, 0.318], ["N", 0.886, 0.7331, 0.3676], ["N", 0.327, 0.6974, 0.0893], ["Al", 0.7666, 0.4729, 0.886], ["N", 0.4715, 0.9615, 0.8626], ["Al", 0.837, 0.3573, 0.2372], ["N", 0.0845, 0.8176, 0.0358], ["Al", 0.3895, 0.0032, 0.6003], ["N", 0.1327, 0.897, 0.4339], ["Al", 0.376, 0.0602, 0.9468], ["N", 0.8992, 0.1977, 0.901], ["N", 0.541, 0.2469, 0.5106], ["N", 0.3406, 0.8568, 0.6376], ["N", 0.3419, 0.35, 0.6709], ["N", 0.7154, 0.674, 0.7618], ["Al", 0.2603, 0.3631, 0.3017], ["N", 0.713, 0.4709, 0.5653], ["N", 0.3579, 0.0445, 0.4492], ["Al", 0.9944, 0.1597, 0.5755], ["N", 0.9156, 0.293, 0.514], ["Al", 0.7274, 0.6843, 0.0584], ["Al", 0.943, 0.636, 0.2436], ["N", 0.0898, 0.8166, 0.6779], ["N", 0.1023, 0.3689, 0.7954], ["Al", 0.4864, 0.6765, 0.179], ["Al", 0.0391, 0.8069, 0.3392], ["N", 0.7293, 0.0813, 0.4699], ["N", 0.0809, 0.6028, 0.7943], ["Al", 0.6582, 0.0082, 0.3543]]}, "run_times": ["r²SCAN and HSE06 on the channel's crystal in our DFT code (8 atoms): 8 s on 16 vCPUs (Intel Xeon).", "melt and quench of the insulator on the channel with PET-MAD, 10 runs (316 atoms): 1,041 to 3,436 s each on 16 vCPUs (AMD EPYC, Intel Xeon).", "r²SCAN relaxation of the stack in our DFT code, 10 runs (412 atoms): 149 to 624 s each on 16 vCPUs (AMD EPYC, Intel Xeon).", "melt, quench and vibrations of the glass with PET-MAD, on its energy's gradient, 6 runs (142 atoms): 4,654 to 4,740 s each on 4 vCPUs (AMD EPYC).", "r²SCAN relaxation of the glass in our DFT code, 6 runs (142 atoms): 60 to 143 s each on 16 vCPUs (AMD EPYC, Intel Xeon).", "levels of the glass in our DFT code, once with HSE06 and twice with dielectric-dependent PBE0, 6 runs (142 atoms): 159 to 272 s each on 16 vCPUs (AMD EPYC, Intel Xeon)."]}